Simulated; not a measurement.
{"formula": "Ag2MnAlTe4", "space_group": "I-4", "property": "magnetic ground state among collinear orders", "method": {"name": "r²SCAN+rVV10", "program": "dft", "known_error": "On metals of V to Ni other than oxides and halides in our tests, it told rightly whether a magnet has a net moment or is an antiferromagnet in 82 of 96, made strong magnets' net moments 14% too large on average, and gave moments to 13 of 22 that have no magnetic order. Its competing phases and elements may have used one too. Put on one zero, their energies agreed within 0.13 meV per atom in nine of ten, but about one magnetic run in fifty ended in another state."}, "notes": ["The moments are spins alone, and a site's is that within a sphere whose radius is about 0.4 of its atom's shortest bond.", "A label such as Ag1 counts that element's sites, in the structure's order.", "The values with spin–orbit coupling rest on a further run, with no atom moved and the spins started along c. All the others leave it out.", "The polarisation is averaged over about 0.1 eV.", "r²SCAN+rVV10 can give a metal moments that are too large, or that the real one lacks, and can choose the wrong order."], "caution": "Some of these results are doubtful; see the notes after them.", "values": {"magnetic_order": "ferromagnetic", "kind_of_order_is_decided_in_this_method": true, "net_moment_μB_per_formula_unit": 4.0, "magnetisation_T": 0.19, "site_moments_μB": {"Ag1": -0.05, "Ag2": -0.05, "Mn": 4.18, "Te": -0.07}, "spin_polarisation_at_fermi_level_percent": 100, "whole_band_gap_of_the_insulating_spin_eV": 1.84, "with_spin_orbit": {"sizes_of_spin_moments_μB": {"Mn": 4.18}, "net_spin_moment_μB_per_formula_unit": 4.06}, "without_it_on_the_same_k_points": {"sizes_of_spin_moments_μB": {"Mn": 4.18}, "net_spin_moment_μB_per_formula_unit": 4.0}, "list_of_orders": [{"order": "parallel spins", "energy_meV_per_magnetic_atom": 0}, {"order": "spins opposed in 1/4 of the Mn–Mn pairs at 6.26 Å and 1/4 at 7.61 Å", "energy_meV_per_magnetic_atom": 55}, {"order": "spins opposed in all of the Mn–Mn pairs at 6.26 Å and half at 7.61 Å", "energy_meV_per_magnetic_atom": 76}, {"order": "spins opposed in none of the Mn–Mn pairs at 6.26 Å and all at 7.61 Å", "energy_meV_per_magnetic_atom": 102}]}, "structure": {"cell": {"a": 6.258, "c": 12.381}, "sites": [["Ag", "2a", 0, 0, 0], ["Ag", "2c", 0, 0.5, 0.25], ["Mn", "2b", 0, 0, 0.5], ["Al", "2d", 0, 0.5, 0.75], ["Te", "8g", 0.2346, 0.2539, 0.6265]], "relaxed_in": "r²SCAN+rVV10", "starting_structure": "a calculated one from the Alexandria database"}, "ground_state": {"method": "r²SCAN+rVV10", "program": "dft", "energy_above_hull_meV_per_atom": 51}, "notes_on_the_results": {"notes": ["By their coarse meshes of k-points, the list's energies can be several meV off.", "This is the lowest state found from seven collinear starts. The list's distances and energies, per Mn, are from rougher runs with fewer k-points, on the structure relaxed from parallel spins. With the two compared states relaxed and with the full k-points, the best other state of short period lies 71 meV per Mn higher. An order that turns over less often, as with two layers up and two down, lies closer to parallel spins, at +55 meV per Mn in the rougher runs, but isn't counted as the best other state. The list leaves out further states, from +107 up.", "The Mn ions lie on a symmetry axis and, by a rough count from the net moment, may have their d level partly filled. Uniform strains that split it led to no clearly lower state, but no run started from a Jahn–Teller distortion that alternates from ion to ion. So r²SCAN+rVV10 could have missed a gap that needs such a distortion, or an order of the orbitals or charges.", "It is a half-metal, with its gap in the minority spin."]}}